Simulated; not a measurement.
{"formula": "Mg4NiAg3", "space_group": "P4/mmm", "property": "electric field gradients and quadrupole couplings", "method": {"name": "r²SCAN", "program": "dft", "known_error": "In our tests on 74 crystals, 83 quadrupole couplings of various elements lay typically 10% from the measured ones, and within 25% four times in five, though small ones can be far off."}, "notes": ["The gradients are for atoms at rest. Vzz is the tensor's principal value of largest size. A coupling is the size of eQVzz/h, for the isotope's tabulated quadrupole moment Q (Stone, IAEA, INDC(NDS)-0833, 2021). A site's number counts its element's sites in the structure's order."], "caution": "Some of these results are doubtful; see the notes after them.", "values": {"sites": {"Mg1": {"Vzz_1e21_V_per_m2": 0.22, "asymmetry": 0.0, "Vzz_axis": "along c (towards a neighbouring Mg)", "isotope": "25Mg", "quadrupole_coupling_size_MHz": 1.06, "highest_NQR_line_MHz": 0.318}, "Mg2": {"Vzz_1e21_V_per_m2": 0.0}, "Ni": {"Vzz_1e21_V_per_m2": null}, "Ag1": {"Vzz_1e21_V_per_m2": 2.43, "asymmetry": 0.0}, "Ag2": {"Vzz_1e21_V_per_m2": -0.92, "asymmetry": 0.0}}}, "structure": {"cell": {"a": 3.186, "c": 13.348}, "sites": [["Mg", "2g", 0, 0, 0.1072], ["Mg", "2g", 0, 0, 0.3688], ["Ni", "1c", 0.5, 0.5, 0], ["Ag", "1d", 0.5, 0.5, 0.5], ["Ag", "2h", 0.5, 0.5, 0.2364]], "relaxed_in": "r²SCAN", "starting_structure": "a calculated one from the Alexandria database"}, "ground_state": {"method": "r²SCAN", "program": "dft", "energy_above_hull_meV_per_atom": 29, "magnetic_order": "none"}, "notes_on_the_results": {"notes": ["In 10²¹ V/m², Vzz comes out as +0.11 (asymmetry 0.00) at Ni. That isn't given as a value, since it changes much with the k-points.", "At Mg2, Vzz is under 0.005 in size, and is counted as zero.", "At Ag1 and Ag2, a coarser mesh of k-points may change the gradient by up to a quarter, or by 0.04 × 10²¹ V/m² where it is small."]}, "run_times": {"this_property": ["r²SCAN single point with electric field gradients (8 atoms, 2,888 k-points): 14 s on 16 vCPUs (AMD EPYC).", "r²SCAN single point with electric field gradients (8 atoms, 1,350 k-points): 31 s on 4 vCPUs (AMD EPYC).", "Together these used 5.8 vCPU-minutes."]}}